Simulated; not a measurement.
{"step": "TaHCp2* → TaH(Cp)* + (Cp)*", "abbreviations": {"Cp": "cyclopentadienyl, C5H5"}, "face": "TaSi₂(10-12)", "about": "Part of a network of reactions for the thermal atomic layer deposition of TaSi2 on itself. The slab was cut from the crystal at rev-vdW-DF2's lattice (a = 4.800, c = 6.586 Å), and is 7.6 Å thick, with its lowest 52% of atoms held and Si outermost. In rev-vdW-DF2 it had the lowest surface energy of 24 endings of 6 low-index faces that aren't polar, each in its smallest cell, at chemical potentials midway between those of the film's equilibria with its two neighbouring solids. In rev-vdW-DF2's tests of this slab with Cl, CO and an adatom, a finer k-mesh than the energies' moved an energy of adsorption by up to 0.009 eV (0.6%), a wider cell (where the site was the same) by 0.01 eV (0.7%), and more held layers by 0.06 eV (3.8%), where the percentages are of those energies' mean size.", "method": "Plane-wave PAW DFT in our DFT code. rev-vdW-DF2 made the structures and vibrations, from starts that learned potentials proposed, and r²SCAN+rVV10, optB88-vdW and RPBE are single points on those structures. optB88-vdW is close kin to rev-vdW-DF2, so their agreement shows little, and RPBE has no dispersion, so it binds large fragments too weakly. A star marks what is adsorbed. Each fragment is alone in its cell on a clean face, where a film that grows is crowded and rough. Energies are electronic, with no zero-point energy unless they say so. The slab is Ta36Si80, with its lowest 60 atoms held, in a cell of 2.04 nm² by 25 Å, with a dipole correction. Its k-mesh is 2×2 shifted for structures and 2×2 shifted for energies, which are extrapolated from a Gaussian smearing of 0.2 eV. Each energy had a search for lower electronic states. rev-vdW-DF2's also tested for a magnet, and the other methods have spin only where it found one. Wavenumbers are with the slab held still, so by the reduced mass the stretch of a bond to one of its atoms is too low, by up to about half where that atom is much the lighter. Reactants and products are each at their lowest found, and apart, from runs that aren't among those timed here. Atoms count as bonded within 1.22 times the sum of their covalent radii plus 0.1 Å, and hollows of different stacking aren't told apart.", "search": "The learned potential PET-MAD began 32 scans, and refined the lowest, which it also tried at 24 other places. Another learned potential climbed from 32 copies of the lowest tops. A second search began from a low pose of TaHCp2* that DFT had relaxed. DFT tried 2 of the lowest paths, and a lower one may exist. Moves between sites and conformers are taken to be faster than the step. One calculator jumped between all these structures, which is the likely cause of any warning on its trajectory's energy.", "known_errors": ["Against 15 barriers of small molecules on Ru, Rh, Ir and NiAl, derived from measurements (three are those of functionals that match molecular beams, one of them RPBE), the mean absolute error was 0.41 eV (46% of the mean size) in rev-vdW-DF2, 0.50 (55%) in r²SCAN+rVV10, 0.35 (39%) in optB88-vdW and 0.16 (18%) in RPBE. On average rev-vdW-DF2 put the 7 from the gas 0.56 eV (77%) too low, the 5 splittings on the surface 0.29 eV (31%) too low and the 3 recombinations 0.28 eV (22%) too high. In rev-vdW-DF2, 29 differences between them of over 0.2 eV (0.87 on average) were 58% off, and 86% had the right sign. So rev-vdW-DF2 missed our pass mark (0.2 eV and 25%, with differences under 50% off and 85% right in sign). RPBE met it. Trends between faces are barely tested. No measured case had a halogen, a precursor or a large ligand, or was on Mo or a silicide.", "In all 26 whole reactions that were checked against tabulated enthalpies (of metal halides, carbonyls and RuO₄), all four methods put the way from the gaseous precursor to the film too far uphill, by a mean 1.6 to 1.9 eV a molecule (47% to 57% of the mean size). Their spread doesn't show this error, and how it's shared among the steps is unknown.", "A random 162 steps were searched again on PET-MAD alone, about three times as hard and from another seed. In rev-vdW-DF2 its top was over 0.1 eV lower (about 14% of a typical barrier) in 24, and that much higher in 11. Only 10 of the lower ones were converged saddles that lead to the products, and those were at most 0.5 eV lower.", "As a test of the program alone, VASP made r²SCAN+rVV10 single points on the same structures for 1099 steps of smaller fragments without spin. Its barriers differed from our DFT code's by a mean 0.004 eV (0.6% of their mean size), and by at most 0.03."], "outcome": "The top is a saddle that was converged on DFT's forces, with a negative curvature along its mode. DFT relaxations from its two sides gave the structures before and after it. Those could stop at 0.05 eV/Å, so either may be a shelf and no true minimum.", "top_above_the_reactants_eV": {"r²SCAN+rVV10": 0.94, "optB88-vdW": 1.03, "RPBE": 1.2}, "reaction_energy_eV": {"rev-vdW-DF2": -1.0, "r²SCAN+rVV10": -1.2, "optB88-vdW": -0.87, "RPBE": -1.0, "range": "0.33 eV, 32% of their mean size (0.33 eV without RPBE)", "signs": "agree"}, "rates": {"about": "By transition-state theory, at kT/h over the highest in free energy of the top and the two sides, with no tunnelling, diffusion or count of equivalent paths. Where two fragments meet, a constant is per site, and is to be multiplied by both coverages. The adsorbate's atoms vibrate harmonically on a rigid slab, with imaginary modes and those under 50 cm⁻¹ raised to that, which understates the entropy of what is loosely bound.", "°C": [200, 300, 400], "forward": {"rev-vdW-DF2_zero_point_change_to_the_top_eV": -0.08, "rev-vdW-DF2_prefactor_over_the_top_at_300_°C_per_s": "3.5e+12", "log10_rate_constant_per_s": {"rev-vdW-DF2": [2.9, 4.6, 5.9], "r²SCAN+rVV10": [3.3, 4.9, 6.1], "optB88-vdW": [2.4, 4.2, 5.5], "RPBE": [0.5, 2.6, 4.1], "range": [2.8, 2.3, 2.0], "range_without_RPBE": [0.9, 0.7, 0.6]}}, "backward": {"rev-vdW-DF2_zero_point_change_to_the_top_eV": -0.04, "rev-vdW-DF2_prefactor_over_the_top_at_300_°C_per_s": "1.5e+12", "log10_rate_constant_per_s": {"rev-vdW-DF2": [-8.4, -4.8, -2.3], "r²SCAN+rVV10": [-10.2, -6.3, -3.5], "optB88-vdW": [-7.6, -4.1, -1.7], "RPBE": [-10.8, -6.8, -4.0], "range": [3.2, 2.7, 2.3], "range_without_RPBE": [2.6, 2.2, 1.8]}}}, "in_rev-vdW-DF2": {"apart": {"TaHCp2*": "Ta to 1 Si and 1 Ta; H to 1 Ta", "TaH(Cp)*": "Ta to 4 Si and 2 Ta; H to 1 Ta", "(Cp)*": "C to 1 Ta (×2); C to 1 Si"}, "along_the_path": {"before": {"eV_against_the_top_on_the_structures_mesh": -0.49, "parting_Ta1–C4_Å": 2.49, "bonded": "Ta to 3 Si and 3 Ta; C to 1 Si (×2); C to 1 Ta; H to 1 Ta"}, "top": {"eV_against_the_top_on_the_structures_mesh": 0.0, "parting_Ta1–C4_Å": 2.98, "bonded": "Ta to 3 Si and 3 Ta; C to 1 Si (×2); H to 1 Ta"}, "after": {"eV_against_the_top_on_the_structures_mesh": -0.65, "parting_Ta1–C4_Å": 4.44, "bonded": "Ta to 3 Si and 3 Ta; C to 1 Si and 1 Ta (×2); H to 1 Ta (×3); C to 1 Si"}}, "at_the_top": {"bonds_to_the_slab_Å": {"Ta1–Si(s)": [2.42, 2.48, 3.06], "Ta1–Ta(s)": [3.13, 3.44, 3.45], "C2–Si(s)": [2.01], "C10–Si(s)": [2.04], "H22–Ta(s)": [1.94]}, "own_bonds_Å": {"C2–C4": 1.49, "C4–C6": 1.41, "C6–C8": 1.38, "C2–C10": 1.53, "C8–C10": 1.45, "Ta1–C12": 2.42, "Ta1–C14": 2.38, "C12–C14": 1.42, "Ta1–C16": 2.4, "C14–C16": 1.43, "Ta1–C18": 2.44, "C16–C18": 1.42, "Ta1–C20": 2.44, "C12–C20": 1.43, "C18–C20": 1.42, "Ta1–H22": 1.91}, "bader_charge_e": -0.63, "bader_charges_e": {"Ta1": 1.25, "C2": -0.5, "C4": -0.14, "C6": -0.02, "C8": -0.05, "C10": -0.45, "C12": -0.14, "C14": -0.17, "C16": -0.16, "C18": -0.13, "C20": -0.15}, "work_function_eV": {"clean": 4.95, "with_it": 4.18}, "d_band_centre_of_the_bonded_atoms_when_clean_eV": 0.61, "largest_move_of_a_slab_atom_Å": 0.33, "wavenumbers_cm-1": "85i 57 64 77 100 105 125 141 166 173 247 282 293 305 317 538 581 586 594 617 646 737 766 788 805 807 817 822 827 860 876 887 895 920 959 984 991 999 1031 1045 1050 1062 1095 1110 1150 1179 1217 1242 1290 1351 1358 1371 1390 1411 1416 1431 2912 3002 3099 3103 3118 3123 3137 3145 3150 3182", "structure_Å": "Ta1 0.00 0.00 1.16; C2 2.81 2.88 1.69; H3 3.63 2.73 2.42; C4 1.52 2.34 2.20; H5 1.51 1.36 2.67; C6 0.66 3.41 2.52; H7 -0.35 3.33 2.92; C8 1.26 4.62 2.20; H9 0.81 5.60 2.32; C10 2.52 4.37 1.51; H11 3.35 5.06 1.67; C12 -0.47 -1.68 2.83; H13 -0.11 -2.70 2.76; C14 0.20 -0.59 3.46; H15 1.17 -0.63 3.94; C16 -0.67 0.54 3.40; H17 -0.47 1.51 3.84; C18 -1.86 0.16 2.73; H19 -2.72 0.80 2.53; C20 -1.74 -1.21 2.37; H21 -2.49 -1.81 1.87; H22 1.90 -0.19 1.12; Si(s) 0.20 -0.18 -1.89; Ta(s) 1.02 2.25 -1.26; Ta(s) -2.14 -1.30 -1.21; Ta(s) 2.45 -0.59 -0.70; Si(s) -1.42 1.36 -0.35; Si(s) 0.14 -2.09 -0.04; Si(s) 3.32 1.85 0.05; Si(s) 2.00 4.77 -0.43"}}, "notes": ["Whatever has over nine atoms other than H is in a wider cell than the rest. Each energy is taken against its own cell's clean slab."], "run_times": ["a search for a fragment's poses with the learned potential PET-MAD (138 atoms): 1,213 s on 16 vCPUs (AMD EPYC).", "a search for a step's saddles with the learned potential PET-MAD, 2 runs (138 atoms): 2,225 to 3,633 s each on 16 vCPUs (AMD EPYC).", "rev-vdW-DF2 search for a saddle and its ends in our DFT code, with the learned potential PET-MAD choosing the steps, 2 runs (138 atoms): 1,561 to 2,160 s each on 16 vCPUs (AMD EPYC).", "rev-vdW-DF2 relaxation of a slab in our DFT code (116 atoms): 125 s on 16 vCPUs (AMD EPYC).", "rev-vdW-DF2 single point on a slab in our DFT code, with a search for lower electronic states, 3 runs (116 to 138 atoms): 76 to 414 s each on 16 vCPUs (AMD EPYC, Intel Xeon).", "r²SCAN+rVV10 single point on a slab in our DFT code, with a search for lower electronic states, 2 runs (116 to 138 atoms): 307 to 457 s each on 16 vCPUs (AMD EPYC, Intel Xeon).", "optB88-vdW single point on a slab in our DFT code, with a search for lower electronic states, 2 runs (116 to 138 atoms): 67 to 101 s each on 16 vCPUs (AMD EPYC).", "RPBE single point on a slab in our DFT code, with a search for lower electronic states, 2 runs (116 to 138 atoms): 66 to 74 s each on 16 vCPUs (AMD EPYC).", "searches for saddles and their ends with a learned potential, and not DFT (138 atoms): 55 s on one shared H100.", "rev-vdW-DF2 force constants of an adsorbate by finite differences in our DFT code, 4 runs (138 atoms): 1,340 to 4,812 s each on 16 vCPUs (AMD EPYC, Intel Xeon)."]}